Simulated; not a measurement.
{"formula": "SrNi4Ge2", "space_group": "I4/mcm", "property": "electric field gradients and quadrupole couplings", "method": {"name": "r²SCAN", "program": "our DFT code", "known_error": "In our tests on 74 crystals, 83 quadrupole couplings of various elements lay typically 10% from the measured ones, and within 25% four times in five, though small ones can be far off."}, "notes": ["The gradients are for atoms at rest. Vzz is the tensor's principal value of largest size. A coupling is the size of eQVzz/h, for the isotope's tabulated quadrupole moment Q (Stone, IAEA, INDC(NDS)-0833, 2021).", "The gradient at Ni is less sure than the known error says. In our repeats of gradients over 0.3 × 10²¹ V/m² that passed our other checks, our DFT code's and VASP's sizes differed by over a quarter at 17 of 48 sites of Ni and 12 of 44 of Ir, against 4% of all others."], "caution": "Some of these results are doubtful; see the notes after them.", "values": {"sites": {"Sr": {"Vzz_1e21_V_per_m2": 13.3, "asymmetry": 0.0, "isotope": "87Sr", "quadrupole_coupling_size_MHz": 98.2, "highest_NQR_line_MHz": 16.4}, "Ni": {"Vzz_1e21_V_per_m2": -2.09, "asymmetry": 0.45, "isotope": "61Ni", "quadrupole_coupling_size_MHz": 8.19, "highest_NQR_line_MHz": 4.23}, "Ge": {"Vzz_1e21_V_per_m2": -6.45, "asymmetry": 0.7, "Vzz_axis": "along c (towards a neighbouring Ni)", "isotope": "73Ge", "quadrupole_coupling_size_MHz": 30.6, "highest_NQR_line_MHz": 4.89}}}, "structure": {"cell": {"a": 7.543, "c": 7.25}, "sites": [["Sr", "4a", 0, 0, 0.25], ["Ni", "16l", 0.1411, 0.6411, 0.1629], ["Ge", "8h", 0.3452, 0.8452, 0]], "relaxed_in": "r²SCAN", "starting_structure": "a calculated one, made by putting other elements into a structure from the Materials Project or the Crystallography Open Database and relaxing it with the learned potential PET-OMat"}, "ground_state": {"method": "r²SCAN", "program": "our DFT code", "energy_above_hull_meV_per_atom": 67, "magnetic_order": "none"}, "notes_on_the_results": {"notes": ["By Löwdin's projections, Ge's p orbital along the axis of Vzz holds 1.13 electrons, and the two across it 1.03 each on average. These counts move charge from anions to cations, so they compare only between sites with like neighbours, and to about 0.03 electron. In our tests an imbalance of under 0.2 electron followed the gradient poorly.", "At Sr and Ni, a coarser mesh of k-points may change the gradient by up to a quarter, or by 0.04 × 10²¹ V/m² where it is small."]}, "run_times": {"this_property": ["Our DFT code, r²SCAN single point with electric field gradients (14 atoms, 864 k-points): 14 s on 16 vCPUs (AMD EPYC).", "Our DFT code, r²SCAN single point with electric field gradients (14 atoms, 8×8×8 k-mesh): 28 s on 4 vCPUs (AMD EPYC).", "Our DFT code, r²SCAN single point (14 atoms, 8×8×8 k-mesh): 36 s on 4 vCPUs (AMD EPYC).", "Together these used 8.0 vCPU-minutes."]}}